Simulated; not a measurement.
{"formula": "ZnInGaO4", "crystal": "ordered InGaZnO4", "space_group": "R3m", "property": "how much a point defect lowers the lattice thermal conductivity", "of": {"defect": "Au on In's site", "site": "3a (0, 0, 0.2153)", "charge": 0, "unpaired_electrons": 0, "guest's_distance_from_that_site_in_r²SCAN_Å": 0.02, "masses_amu": {"Au": 197.0, "In": 114.8}, "1e20_per_cm3_as_percent_of_the_atoms": 0.12}, "series": ["Defects on In's site in ordered InGaZnO4, at a charge of 0, as scatterers of heat", "Au on In's site in ordered InGaZnO4, at each charge, as a scatterer of heat", "Au on In's site in different crystals, at a charge of 0, as a scatterer of heat"], "method": {"programs": "VASP 6.6.1 for the forces, phono3py 4.13 for three-phonon scattering and the Boltzmann equation, FourPhonon 1.3 for four-phonon scattering, and our own scripts for the sum over the three lowest branches, isotope scattering (by Tamura's formula), relaxations, force constants and T-matrix", "steps": ["The defect's spin and starting structure were taken from a separate search of ours in VASP, among several structures. By that search's energies in r²SCAN, set against HSE06's band edges, this is its stable charge for Fermi levels from 1.72 to 2.81 eV above the valence-band top, in a gap of 3.03 eV.", "It was relaxed in r²SCAN in supercells of 63 and 175 sites, and from r²SCAN's structure in HSE06 and in PBEsol in 63, each at that method's own lattice constants. Its distances and stretching constants are given for the large supercell in r²SCAN, and for the small one in the other two.", "In each of those, force constants were calculated for the guest and its first neighbours, and for any far-moved or spin-bearing atoms and their neighbours, by moves of ±0.02 Å, with symmetry used for equivalent atoms. In r²SCAN's small supercell that was done for the nearest 16 atoms, out to about the second neighbours, and every method takes the outer ones' part from there. HSE06 and PBEsol take the change from the small supercell to the large one from r²SCAN. Further out, to about 9 Å, the change in the force constants comes from the defect's strain and the pure crystal's third-order constants.", "Each phonon's rate of scattering is the T-matrix's, which holds to all orders for one defect in an endless crystal (after Mingo and others, 2010). It's averaged over the defect's orientations, multiplied by the concentration, and added to the phonon's other rates. A rate that is given for a frequency is a weighted mean over the phonons within about 12% of it, each scaled to it as the fourth power (or within about 20% and as the square, for the pure crystal's). So near a sharp resonance it can be far from the rate at that very frequency. Mass and bonds interfere, so their separate parts don't add up to the whole. A resonance here is a frequency at which one scattering channel's phase shift rises through an odd multiple of π/2, where that channel scatters as strongly as it can. It may be sharp or very broad, and is counted only if the shift goes on by at least 0.1π before it falls back. The shifts are found with the crystal's spectrum smoothed over about 0.2% of its highest frequency, so a resonance that needs a sharper feature of that spectrum, such as a flat band's edge, isn't counted. In 200 tests on coarser grids of frequencies and wavevectors, 96% gave the same result within 3%. In the others the lowest resonance moved by up to 60%, or was found on only one grid.", "The pure crystal was relaxed in each method, at 0 K and with no thermal expansion. HSE06's was relaxed in r²SCAN with the hybrid's change in the forces and stress added, as found in a supercell of 63 atoms.", "Its harmonic force constants come from moving each atom by ±0.02 Å, in r²SCAN in a supercell of 224 atoms. HSE06's and PBEsol's are those, plus the method's own difference from r²SCAN in 63 atoms. Each supercell has one k-point, away from Γ, and a cutoff of 420 eV. The dipoles' long-range part has VASP's Born charges in PBEsol, and the electronic permittivity in r²SCAN from our DFT code. It's multiplied by 1.07 in HSE06 and 0.89 in PBEsol, as fitted to their distant force constants.", "Its third- and fourth-order constants were fitted to the forces in small, randomly shaken supercells, in r²SCAN and in PBEsol. HSE06 has no fit of its own. It takes r²SCAN's, with the third order multiplied by 0.97, the ratio of the two methods' cubic forces in one shaken supercell.", "The conductivity is the lattice's alone, with three-phonon, four-phonon and natural isotope scattering, and is a mean over directions unless one is named. Relaxation times were summed over a mesh of 4,761 wavevectors, except in the three lowest branches, which our own script summed over 6,000 distinct ones that crowd towards Γ. There the three- and four-phonon rates are interpolated, with the three-phonon ones near Γ calculated on meshes two and four times as fine. For longer waves than were calculated, both are taken to fall as the square of the frequency. What the full solution of the Boltzmann equation adds to the relaxation times' result was taken from a mesh of 729 wavevectors, and the tunnelling between branches was added."], "known_error": "This method missed our pass mark against measurements at 300 K. For 11 impurities that give few free carriers, r²SCAN's added thermal resistivity is typically off by a factor of 1.6, either way, where the mark was 1.5. The worst three are off by 2.5 to 3, and the conductivity itself typically by 22%. Of 21 pairs of their samples that differ clearly, 15 are in the right order. A twelfth impurity gave no result. No oxide is in that check. The change in the force constants is cut off beyond the nearest atoms, in every method alike. Against r²SCAN's own forces for a frozen sound wave, on ten dopants, that put the bonds' part of the scattering off by about 10% in the middle of the acoustic band, and by a typical factor of 1.5 (2.7 at worst) at the lowest frequencies tested, either way. Against published calculations of 12 defects, r²SCAN's added resistivity is within 40% for nine. For three shallow dopants it's about two to four times smaller than theirs, which we haven't explained."}, "results": {"r²SCAN": {"mean_conductivity_at_300_K_W_per_m_K": {"pure": 24.6, "1e17 per cm³": 24.6, "1e18 per cm³": 24.6, "1e19 per cm³": 24.1, "1e20 per cm³": 21.1, "1e21 per cm³": 12.7}, "defects_per_cm3_that_lower_it_by": {"a tenth": 6.1e+19, "half": "over 1e21"}, "with_1e20_defects_per_cm3": {"fall_at_300_K_percent": 14, "added_thermal_resistivity_at_300_K_m_K_per_kW": 6.9, "conductivity_at_300_K_with_part_of_the_scattering_W_per_m_K": {"the change of mass alone": 22.3, "the change of the bonds alone": 22.3}, "other_conductivities_W_per_m_K": {"across c, at 300 K": {"pure": 27.8, "with_defects": 23.5}, "along c, at 300 K": {"pure": 18.2, "with_defects": 16.3}, "at 200 K": {"pure": 43.5, "with_defects": 34.2}, "at 400 K": {"pure": 17.2, "with_defects": 15.4}, "at 600 K": {"pure": 10.6, "with_defects": 9.87}, "with boundaries that limit free paths to 20 nm, at 300 K": {"pure": 5.76, "with_defects": 5.13}, "with boundaries that limit free paths to 100 nm, at 300 K": {"pure": 10.4, "with_defects": 8.72}, "with boundaries that limit free paths to 1000 nm, at 300 K": {"pure": 17.0, "with_defects": 14.0}}, "below_which_half_of_the_heat_is_carried_by_relaxation_times_at_300_K": {"frequency_THz": {"pure": 1.7}, "free_path_nm": {"pure": 180}}, "mean_scattering_rates_of_phonons_at_300_K_per_ns": {"0.5 THz": {"by_the_defects": 0.028, "by_their_mass_alone": 0.0084, "by_their_bonds_alone": 0.019, "in_the_pure_crystal": 1.8}, "1 THz": {"by_the_defects": 0.43, "by_their_mass_alone": 0.15, "by_their_bonds_alone": 0.27, "in_the_pure_crystal": 8.0}, "1.5 THz": {"by_the_defects": 2.6, "by_their_mass_alone": 1.0, "by_their_bonds_alone": 1.5, "in_the_pure_crystal": 21}, "2 THz": {"by_the_defects": 5.5, "by_their_mass_alone": 11, "by_their_bonds_alone": 2.9, "in_the_pure_crystal": 37}, "3 THz": {"by_the_defects": 44, "by_their_mass_alone": 18, "by_their_bonds_alone": 34, "in_the_pure_crystal": 130}, "4 THz": {"by_the_defects": 59, "by_their_mass_alone": 32, "by_their_bonds_alone": 48, "in_the_pure_crystal": 170}}}, "lowest_resonance": {"frequency_THz": 3.1}, "the_guest's_neighbours": [{"to": "4 O", "distance_Å": 2.06, "stretching_constant_eV_per_Å2": 10.4}, {"to": "1 O", "distance_Å": 2.6, "stretching_constant_eV_per_Å2": 1.3}, {"to": "1 O", "distance_Å": 2.63, "stretching_constant_eV_per_Å2": 1.1}], "In's_neighbours_in_the_pure_crystal": [{"to": "6 O", "distance_Å": 2.19, "stretching_constant_eV_per_Å2": 4.3}], "principal_stiffnesses_against_moving_that_atom_alone_eV_per_Å2": {"Au": [13.7, 31.6, 34.1], "In in the pure crystal": [10.3, 19.5, 19.5]}}, "HSE06": {"mean_conductivity_at_300_K_W_per_m_K": {"pure": 25.5, "1e17 per cm³": 25.5, "1e18 per cm³": 25.4, "1e19 per cm³": 25.0, "1e20 per cm³": 22.0, "1e21 per cm³": 13.5}, "defects_per_cm3_that_lower_it_by": {"a tenth": 6.6e+19, "half": "over 1e21"}, "with_1e20_defects_per_cm3": {"fall_at_300_K_percent": 14, "added_thermal_resistivity_at_300_K_m_K_per_kW": 6.3, "conductivity_at_300_K_with_part_of_the_scattering_W_per_m_K": {"the change of mass alone": 23.0, "the change of the bonds alone": 23.2}, "other_conductivities_W_per_m_K": {"across c, at 300 K": {"pure": 28.7, "with_defects": 24.4}, "along c, at 300 K": {"pure": 19.1, "with_defects": 17.1}, "at 200 K": {"pure": 44.8, "with_defects": 35.5}, "at 400 K": {"pure": 17.8, "with_defects": 15.9}, "at 600 K": {"pure": 11.0, "with_defects": 10.3}, "with boundaries that limit free paths to 20 nm, at 300 K": {"pure": 5.88, "with_defects": 5.25}, "with boundaries that limit free paths to 100 nm, at 300 K": {"pure": 10.7, "with_defects": 9.01}, "with boundaries that limit free paths to 1000 nm, at 300 K": {"pure": 17.4, "with_defects": 14.5}}, "below_which_half_of_the_heat_is_carried_by_relaxation_times_at_300_K": {"frequency_THz": {"pure": 1.7}, "free_path_nm": {"pure": 180}}, "mean_scattering_rates_of_phonons_at_300_K_per_ns": {"0.5 THz": {"by_the_defects": 0.023, "by_their_mass_alone": 0.0079, "by_their_bonds_alone": 0.015, "in_the_pure_crystal": 1.7}, "1 THz": {"by_the_defects": 0.36, "by_their_mass_alone": 0.14, "by_their_bonds_alone": 0.22, "in_the_pure_crystal": 8.2}, "1.5 THz": {"by_the_defects": 2.1, "by_their_mass_alone": 0.99, "by_their_bonds_alone": 1.2, "in_the_pure_crystal": 20}, "2 THz": {"by_the_defects": 4.7, "by_their_mass_alone": 8.1, "by_their_bonds_alone": 2.4, "in_the_pure_crystal": 35}, "3 THz": {"by_the_defects": 42, "by_their_mass_alone": 17, "by_their_bonds_alone": 35, "in_the_pure_crystal": 120}, "4 THz": {"by_the_defects": 58, "by_their_mass_alone": 33, "by_their_bonds_alone": 49, "in_the_pure_crystal": 170}}}, "lowest_resonance": {"frequency_THz": 3.2}, "the_guest's_neighbours": [{"to": "4 O", "distance_Å": 2.04, "stretching_constant_eV_per_Å2": 11.0}, {"to": "1 O", "distance_Å": 2.6, "stretching_constant_eV_per_Å2": 1.2}, {"to": "1 O", "distance_Å": 2.63, "stretching_constant_eV_per_Å2": 0.9}], "In's_neighbours_in_the_pure_crystal": [{"to": "6 O", "distance_Å": 2.19, "stretching_constant_eV_per_Å2": 4.1}], "principal_stiffnesses_against_moving_that_atom_alone_eV_per_Å2": {"Au": [14.5, 34.3, 36.7], "In in the pure crystal": [10.3, 19.5, 19.5]}}, "PBEsol": {"mean_conductivity_at_300_K_W_per_m_K": {"pure": 23.3, "1e17 per cm³": 23.3, "1e18 per cm³": 23.3, "1e19 per cm³": 22.9, "1e20 per cm³": 20.0, "1e21 per cm³": 12.0}, "defects_per_cm3_that_lower_it_by": {"a tenth": 6.2e+19, "half": "over 1e21"}, "with_1e20_defects_per_cm3": {"fall_at_300_K_percent": 14, "added_thermal_resistivity_at_300_K_m_K_per_kW": 7.2, "conductivity_at_300_K_with_part_of_the_scattering_W_per_m_K": {"the change of mass alone": 21.1, "the change of the bonds alone": 21.1}, "other_conductivities_W_per_m_K": {"across c, at 300 K": {"pure": 26.2, "with_defects": 22.1}, "along c, at 300 K": {"pure": 17.5, "with_defects": 15.6}, "at 200 K": {"pure": 41.0, "with_defects": 32.2}, "at 400 K": {"pure": 16.3, "with_defects": 14.5}, "at 600 K": {"pure": 10.2, "with_defects": 9.46}, "with boundaries that limit free paths to 20 nm, at 300 K": {"pure": 5.48, "with_defects": 4.88}, "with boundaries that limit free paths to 100 nm, at 300 K": {"pure": 9.81, "with_defects": 8.26}, "with boundaries that limit free paths to 1000 nm, at 300 K": {"pure": 16.0, "with_defects": 13.2}}, "below_which_half_of_the_heat_is_carried_by_relaxation_times_at_300_K": {"frequency_THz": {"pure": 1.6}, "free_path_nm": {"pure": 190}}, "mean_scattering_rates_of_phonons_at_300_K_per_ns": {"0.5 THz": {"by_the_defects": 0.032, "by_their_mass_alone": 0.0093, "by_their_bonds_alone": 0.023, "in_the_pure_crystal": 1.9}, "1 THz": {"by_the_defects": 0.5, "by_their_mass_alone": 0.17, "by_their_bonds_alone": 0.32, "in_the_pure_crystal": 8.4}, "1.5 THz": {"by_the_defects": 2.9, "by_their_mass_alone": 1.2, "by_their_bonds_alone": 1.7, "in_the_pure_crystal": 22}, "2 THz": {"by_the_defects": 6.4, "by_their_mass_alone": 21, "by_their_bonds_alone": 3.2, "in_the_pure_crystal": 40}, "3 THz": {"by_the_defects": 42, "by_their_mass_alone": 20, "by_their_bonds_alone": 28, "in_the_pure_crystal": 120}, "4 THz": {"by_the_defects": 55, "by_their_mass_alone": 24, "by_their_bonds_alone": 52, "in_the_pure_crystal": 190}}}, "lowest_resonance": {"frequency_THz": 3.0}, "the_guest's_neighbours": [{"to": "4 O", "distance_Å": 2.05, "stretching_constant_eV_per_Å2": 10.4}, {"to": "1 O", "distance_Å": 2.59, "stretching_constant_eV_per_Å2": 1.2}, {"to": "1 O", "distance_Å": 2.63, "stretching_constant_eV_per_Å2": 0.9}], "In's_neighbours_in_the_pure_crystal": [{"to": "6 O", "distance_Å": 2.19, "stretching_constant_eV_per_Å2": 4.1}], "principal_stiffnesses_against_moving_that_atom_alone_eV_per_Å2": {"Au": [13.0, 31.5, 34.3], "In in the pure crystal": [9.7, 18.4, 18.4]}}}, "agreement": "At 300 K, 1e20 of these defects per cm³ lower the mean conductivity by 14% in r²SCAN, 14% in HSE06 and 14% in PBEsol. So the methods agree closely on the added resistivity, whose largest value is 1.15 times the smallest. Beside that of the In that it replaces, the guest's mean stiffness is 61% higher in r²SCAN, 73% higher in HSE06 and 70% higher in PBEsol. In every method the changes of mass and of the bonds scatter about equally. The lowest resonance is at 3.1 THz in r²SCAN, 3.2 THz in HSE06 and 3.0 THz in PBEsol.", "structure": {"host": {"cell_in_Å": {"r²SCAN": {"a": 3.317, "c": 25.809}, "HSE06": {"a": 3.313, "c": 25.837}, "PBEsol": {"a": 3.317, "c": 25.791}}, "sites_in_r²SCAN": [["Zn", "3a", 0.0, 0.0, -0.0004], ["In", "3a", 0.0, 0.0, 0.2153], ["Ga", "3a", 0.0, 0.0, 0.4313], ["O", "3a", 0.0, 0.0, 0.0973], ["O", "3a", 0.0, 0.0, 0.3548], ["O", "3a", 0.0, 0.0, 0.507], ["O", "3a", 0.0, 0.0, 0.9232]], "starting_structure": "a calculated one from the Materials Project"}, "the_guest's_place_in_r²SCAN_as_fractions_of_the_cell": [0.998, 0.997, 0.216], "nearby_atoms_in_r²SCAN_in_Å_from_the_guest_with_x_along_a_and_y_in_the_plane_of_a_and_b": [["Au", 0.0, 0.0, 0.0], ["O", -1.54, 0.94, 0.99], ["O", -1.52, -0.93, -1.01], ["O", 1.54, 0.94, 0.99], ["O", 1.52, -0.93, -1.01], ["O", 0.0, 2.29, -1.23], ["O", 0.0, -2.34, 1.2], ["O", 0.0, 0.09, -3.07], ["In", 3.29, 0.0, -0.04], ["In", -3.29, 0.0, -0.04], ["In", 1.63, -2.92, 0.04], ["In", 1.63, 2.92, -0.07], ["In", -1.63, 2.92, -0.07], ["In", -1.63, -2.92, 0.04]]}, "notes": {"on all the methods": ["These values are for this defect alone, spread at random, with no clusters or precipitates. The higher concentrations may be far more than the crystal can dissolve.", "In r²SCAN the defect has less symmetry in the small supercell than in the large one. So where HSE06 and PBEsol split neighbours or stiffnesses that are alike in r²SCAN, that's probably their small supercell's doing.", "Spin–orbit coupling is left out.", "In r²SCAN, the added resistivity at 1e20 per cm³ changes by under 0.1% without the finest mesh of wavevectors, by relaxation times, and by 1.1% if the second neighbours' own force constants come from the strain alone.", "The real material's atoms are disordered, which scatters phonons strongly. This ordered model conducts much better, so a defect lowers its conductivity by a larger share.", "The pure crystal's own force constants and scattering rates were calculated once beforehand, in 1,491 core-hours, which the runs below leave out."]}, "run_times": ["r²SCAN relaxation in VASP (63 atoms): 1,243 s on 16 vCPUs (AMD EPYC).", "r²SCAN force constants in VASP, 4 runs (63 atoms): 624 to 3,108 s each on 16 vCPUs (AMD EPYC, Intel Xeon).", "the change in the force constants, and the supercell's stability, 4 runs: 1 to 3 s each on 4 vCPUs (AMD EPYC, Intel Xeon).", "r²SCAN relaxation in VASP, 2 runs (175 atoms): 594 to 1,735 s each on 32 vCPUs (AMD EPYC, Intel Xeon).", "r²SCAN force constants in VASP, 9 runs (175 atoms): 1,984 to 6,331 s each on 32 vCPUs (AMD EPYC, Intel Xeon).", "the T-matrix, and the Boltzmann equation in phono3py, 3 runs: 166 to 286 s each on 16 vCPUs (AMD EPYC, Intel Xeon).", "the scattering's phase shifts, for any resonances, 3 runs: 77 to 80 s each on 16 vCPUs (Intel Xeon).", "HSE06 relaxation in VASP (63 atoms): 1,147 s on 16 vCPUs (Intel Xeon).", "HSE06 force constants in VASP, 13 runs (63 atoms): 1,820 to 4,114 s each on 16 vCPUs (AMD EPYC, Intel Xeon).", "PBEsol relaxation in VASP (63 atoms): 240 s on 16 vCPUs (AMD EPYC).", "PBEsol force constants in VASP (63 atoms): 3,475 s on 16 vCPUs (AMD EPYC)."]}